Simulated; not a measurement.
{"formula": "YAgCr2O8", "space_group": "I-4", "property": "refractive index and optical absorption", "method": {"name": "r²SCAN by independent particles, moved to HSE06's gap, without excitons, local fields, phonons or spin–orbit coupling", "program": "dft", "known_error": "In our tests on 54 crystals with direct gaps over 1.2 eV, it missed the refractive index measured below the gap by 3% on average, while Abbe numbers were about a quarter too high, and absorption near the edge was often only half the measured."}, "notes": ["The chromate ion also absorbs light below this gap, by an excitation within the ion, so the gap is no edge of absorption. The onsets and the Abbe number are then too high, and the index too low.", "The onsets share the error of HSE06's gap. We have no test on chromates, and in our tests on 35 oxides of other early transition metals with wide gaps, HSE06 lay 1.0 eV above the measured edge of absorption on average.", "Coordinates of k are in the reciprocal axes of the conventional cell.", "The remaining notes are on the crystal's structure and ground state.", "The gap in r²SCAN is typically 20 to 30% too narrow, by our tests."], "caution": "Some of these results are doubtful; see the notes after them.", "values": {"refractive_index_at_long_wavelengths": 2.46, "electronic_permittivity": 6.08, "refractive_index_at_589_nm": 2.71, "refractive_index_at_589_nm_by_polarisation": {"across c": 2.76, "along c": 2.59}, "birefringence_at_long_wavelengths": 0.12, "birefringence_at_589_nm": 0.172, "abbe_number": null, "onset_of_direct_absorption_at_1_per_μm_eV": 2.67, "onset_above_band_gap_eV": 0.2, "onset_of_direct_absorption_at_10_per_μm_eV": 2.83, "direct_absorption_at_589_nm_per_μm": 0, "efficiency_of_an_ideal_solar_cell_0.5_μm_thick_by_direct_absorption_percent": 8.6}, "structure": {"cell": {"a": 5.024, "c": 11.407}, "sites": [["Ag", "2a", 0, 0, 0], ["Y", "2c", 0, 0.5, 0.25], ["Cr", "2b", 0, 0, 0.5], ["Cr", "2d", 0, 0.5, 0.75], ["O", "8g", 0.12, 0.2427, 0.4178], ["O", "8g", 0.1363, 0.7453, 0.8254]], "relaxed_in": "r²SCAN", "starting_structure": "a calculated one, made by putting other elements into a structure from the Materials Project or the Crystallography Open Database and relaxing it with the learned potential PET-OMat"}, "ground_state": {"method": "r²SCAN", "program": "dft", "energy_above_hull_meV_per_atom": 7, "magnetic_order": "none"}, "notes_on_the_results": {"notes": ["Every transition is moved up by 1.04 eV, which makes the least direct gap 2.67 eV, as in HSE06. The band gap in HSE06 is 2.47 eV, and without phonons nothing is absorbed between the two.", "The transition across r²SCAN's least direct gap, at a point near k = (0, 0, 0.44), is weak: its Kane energy 2|p|²/m is 0.30 eV, as a mean over polarisations (0.45 across c and 0.00 along c). That is summed over the 2 transitions within about 0.03 eV of the lowest. The first transition at that point whose mean Kane energy is 1 eV or more lies 2.84 eV higher.", "The polarisations' onsets lie close together: their spread, from where one reaches 1 per μm to where all do, is 0.03 eV.", "Up to 10 eV, the mean ε₂, smoothed, has peaks of 6.7 at 3.6 eV, 6.6 at 4.8 eV, 5.5 at 5.9 eV and 6.7 at 7.9 eV.", "The mean index rises by 0.3268 from 656 to 486 nm, for an Abbe number of 5.2, which doesn't count, since the crystal absorbs at or near those wavelengths.", "Sunlight (AM1.5G) offers 6.6 mA/cm² above the band gap of 2.47 eV, of which a film 500 nm thick on a mirror, with no reflection at its front, absorbs 4.3 by direct transitions. With only the radiative loss of a perfect absorber with that gap, a film's efficiency would be 8.6%.", "Spin–orbit coupling, which is left out, narrows the band gap by 0.08 eV, and may move the onsets by as much."]}, "run_times": {"this_property": ["HSE06 single point with band energies (12 atoms, 128 k-points, bands at 2 k-points): 42 s on 16 vCPUs (AMD EPYC).", "r²SCAN single point with independent-particle optics, 2 runs (12 atoms, 128 k-points): 21 s (1 k-point for the optics, 32 empty bands) and 3.0 min (49 empty bands) on 4 vCPUs (AMD EPYC).", "Together these used 25 vCPU-minutes."]}}